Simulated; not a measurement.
{"material": "amorphous SiO₂/largely crystalline HfO₂ with an oxide layer of 50% Ra and 50% Zr", "family": "dipole layers between amorphous silica and largely crystalline hafnia", "design": {"dopant": "Zr", "codopant": "Ra", "share": 50}, "added_cations_1e14_per_cm2": {"Ra": 3.63, "Zr": 3.63}, "method": "Learned potentials made this structure. NEP89 quenched the two films, and PET-MAD relaxed them, and then, with every mass set to 25 u, melted the middle of the stack at 5000 K, held it at 3200 K for 4.5 ps, cooled it to 1400 K in 9 ps and then to 100 K, and relaxed it. r²SCAN at 500 eV (PAW, Γ point, dipole correction) then relaxed it for up to 12 steps, towards 0.12 eV/Å. Atoms tagged 0 stayed where the potentials put them, and those tagged 2 moved as one body. The undoped stacks' and crystalline oxides' values were calculated beforehand in the DFT code, with the same PAW files. A threshold shift is the vacuum step of a blank, which is the same stack with a layer of HfO₂, less this stack's.", "check_against_measurements": "This method missed its check: for six elements, differences between mean shifts were 0.32 V off, where 0.25 was allowed and predicting no change gives 0.44. That supports a large change's direction, and not its size. The other quantities are unchecked. No measured shift was compared for Ra. No measured shift was compared for Zr.", "limits": "There is no silicon channel, gate metal or fixed charge, and the layer was put at the interface by hand. The potentials have no explicit long-range electrostatics. PET-MAD's energies favour large dipoles more than r²SCAN's do, so it probably exaggerates differences between layers. The slab's free faces can set its gap. The melt's height is fixed by an assumed volume for each oxide, which the added thickness mostly repeats.", "note": "This is one small glass. Its step scatters from glass to glass by 0.6 to 1.2 V, depending on the layer, so only the mean of many is a prediction. A state's shares are as the DFT code divides it among the atoms, and another division would give other shares.", "zero_of_the_shifts": "The blank only adds HfO₂ to HfO₂, which should shift nothing, yet its vacuum step lies 0.26 ± 0.05 V from that of the stack with no layer, for an unknown cause. So the zero of these shifts is unsure by about that much, and those from the blank were mostly more negative than the measured ones.", "threshold_shift_of_all_cells_V": {"mean": -0.737, "standard_error": 0.071, "cells": 128, "mean_from_the_stack_with_no_layer": -0.472}, "r2SCAN": {"vacuum_step_hafnia_less_silica_eV": -0.536, "slab_gap_eV": 3.645, "highest_filled_state_shares": {"O": 0.94, "Si": 0.0, "Hf": 0.05, "Ra": 0.0, "Zr": 0.0}, "lowest_empty_state_shares": {"O": 0.44, "Si": 0.02, "Hf": 0.1, "Ra": 0.05, "Zr": 0.39}, "threshold_shift_V": -0.802, "largest_force_left_eV_per_angstrom": 0.081, "dopants": {"Ra": {"effective_coordination_number": 6.26, "oxygen_bond_angstrom": 2.833, "share_of_its_oxygens_on_Si": 0.52, "share_of_its_oxygens_on_Hf": 0.56}, "Zr": {"effective_coordination_number": 4.74, "oxygen_bond_angstrom": 2.034, "share_of_its_oxygens_on_Si": 0.5, "share_of_its_oxygens_on_Hf": 0.6}}, "Si_O_Si_bridges": 41, "oxygens_on_one_Si": 14, "O_O_bonds": 0}, "structure_from_the_learned_potentials": {"cell_angstrom": [10.5, 10.5, 30.0], "elements": "O Si O O O O Si O O O Si O O O Si O O Si O Si O Si O O O Si O Si Si O Si Si O O O O Si O O O O O Si O O O O O Si Si Si Si O O O O O O O O Si O O Si Si Si O O Si O Si O Hf O O O Hf Hf Hf O O O Hf Hf O O O Hf Hf O O Hf O O O O Hf O O Hf Hf Hf O O O O O O Hf O Hf O O O O O Hf O Hf Hf O Hf O Hf O O O O O O Hf O Hf O O O O O Hf Hf O O O O O O O O Ra O Zr Zr Ra Zr O O O O O Zr Ra Ra O O", "tags": "10101111011001011011101010001011110111000010000100101010010000010110110022222221112212211212111112211222112221112121212121212121221122121211121111111111111111111111", "positions_angstrom": [[2.685, 2.989, 12.724], [9.276, 6.598, 8.896], [1.383, 9.737, 10.236], [2.996, 5.014, 5.179], [9.144, 2.93, 10.243], [8.245, 0.222, 13.044], [1.78, 5.801, 11.824], [7.797, 8.534, 11.668], [1.563, 6.036, 6.91], [8.522, 6.318, 10.334], [1.248, 8.761, 11.553], [9.256, 2.443, 7.464], [2.486, 1.594, 8.904], [5.163, 8.697, 17.38], [8.118, 1.306, 7.353], [8.916, 0.226, 10.537], [10.303, 5.667, 15.095], [5.619, 5.34, 8.45], [3.123, 0.838, 11.269], [2.593, 0.263, 9.834], [9.478, 0.667, 19.084], [3.418, 9.474, 7.433], [2.464, 8.964, 12.594], [8.483, 7.932, 8.378], [3.624, 0.719, 13.949], [4.455, 5.193, 5.882], [5.246, 6.572, 5.52], [1.819, 4.564, 6.247], [7.584, 1.739, 12.989], [4.248, 5.209, 7.54], [1.951, 1.674, 12.174], [0.25, 3.348, 10.317], [1.781, 5.876, 13.46], [0.76, 4.647, 11.21], [0.328, 7.123, 8.843], [1.082, 0.804, 13.197], [8.87, 9.788, 11.86], [3.368, 5.77, 11.436], [0.644, 3.569, 8.751], [4.739, 2.2, 7.596], [10.146, 8.079, 6.468], [4.772, 8.794, 6.857], [4.989, 9.523, 15.966], [6.522, 4.073, 7.931], [7.016, 1.912, 6.319], [3.622, 9.763, 9.036], [6.17, 6.789, 7.978], [7.09, 1.864, 11.404], [5.922, 2.996, 6.84], [5.887, 7.631, 6.605], [8.136, 1.624, 10.176], [8.675, 8.676, 6.952], [10.27, 9.09, 12.179], [8.685, 10.321, 7.001], [0.918, 2.067, 10.985], [0.257, 4.085, 6.144], [2.465, 3.141, 6.768], [1.191, 7.177, 11.237], [2.119, 8.528, 7.286], [7.323, 1.287, 8.767], [10.026, 3.853, 7.597], [3.101, 0.407, 6.7], [5.366, 3.873, 5.58], [4.942, 5.367, 11.481], [0.922, 7.451, 7.349], [7.661, 6.902, 11.591], [5.212, 4.336, 12.678], [9.201, 5.213, 7.997], [1.16, 6.542, 14.822], [5.362, 4.994, 9.979], [3.167, 1.871, 7.448], [7.318, 8.254, 6.114], [9.686, 2.416, 23.291], [8.331, 9.42, 24.752], [3.08, 5.916, 24.762], [8.331, 5.915, 24.753], [9.699, 5.915, 23.284], [7.029, 4.163, 24.391], [9.699, 9.417, 23.283], [8.907, 5.904, 20.986], [6.904, 9.426, 21.056], [9.486, 2.388, 21.108], [1.784, 7.666, 24.392], [7.036, 7.666, 24.383], [1.58, 5.932, 20.732], [8.272, 0.68, 22.801], [5.881, 2.418, 24.82], [0.144, 2.337, 19.249], [8.174, 7.802, 20.674], [3.023, 4.158, 22.81], [1.552, 2.594, 20.624], [1.776, 0.668, 24.399], [3.903, 7.691, 19.272], [4.188, 9.492, 21.188], [6.503, 7.42, 19.549], [2.103, 6.132, 16.162], [5.508, 9.33, 19.514], [0.628, 2.416, 24.821], [5.552, 4.164, 23.007], [3.014, 4.291, 17.103], [2.723, 4.189, 20.815], [4.446, 5.916, 23.289], [0.303, 4.164, 23.008], [5.891, 5.921, 24.811], [1.68, 0.472, 16.117], [9.174, 3.682, 18.889], [3.035, 7.668, 22.807], [5.55, 0.67, 23.007], [4.434, 2.417, 23.298], [3.985, 0.212, 19.027], [2.927, 0.714, 20.701], [4.271, 5.877, 21.164], [5.892, 9.415, 24.813], [4.047, 2.72, 17.683], [5.561, 7.668, 22.995], [1.524, 0.684, 18.966], [7.029, 0.669, 24.39], [6.942, 2.323, 20.619], [4.446, 9.418, 23.291], [0.191, 9.507, 19.394], [3.072, 2.419, 24.78], [2.61, 7.612, 20.812], [8.273, 4.157, 22.802], [8.091, 3.944, 20.638], [0.639, 5.92, 24.815], [1.617, 9.368, 20.826], [3.08, 9.419, 24.763], [3.996, 2.425, 21.15], [0.302, 0.67, 23.008], [3.021, 0.68, 22.812], [5.164, 5.902, 19.294], [3.359, 4.795, 19.034], [1.778, 4.163, 24.398], [8.323, 2.418, 24.77], [9.273, 8.114, 18.999], [0.313, 7.667, 22.998], [6.642, 4.644, 19.331], [8.286, 7.668, 22.798], [7.969, 0.642, 20.613], [1.968, 9.988, 14.427], [9.492, 9.449, 21.132], [0.638, 9.413, 24.814], [1.349, 3.273, 17.705], [5.868, 9.012, 14.743], [3.449, 8.862, 15.648], [1.484, 8.159, 18.35], [4.776, 0.568, 16.372], [6.228, 1.807, 13.84], [5.52, 6.221, 14.81], [8.645, 2.869, 13.431], [3.152, 7.688, 17.338], [4.32, 2.636, 13.827], [10.07, 5.937, 17.948], [2.986, 1.077, 17.45], [8.159, 6.14, 12.924], [4.463, 6.001, 17.261], [3.956, 3.844, 15.323], [5.993, 6.694, 11.684], [7.529, 4.74, 15.566], [8.774, 4.718, 14.174], [5.112, 9.664, 12.334], [6.644, 2.415, 17.504], [0.989, 8.13, 14.844], [6.81, 0.208, 18.921]]}, "structure_after_r2SCAN": {"cell_angstrom": [10.5, 10.5, 30.0], "elements": "O Si O O O O Si O O O Si O O O Si O O Si O Si O Si O O O Si O Si Si O Si Si O O O O Si O O O O O Si O O O O O Si Si Si Si O O O O O O O O Si O O Si Si Si O O Si O Si O Hf O O O Hf Hf Hf O O O Hf Hf O O O Hf Hf O O Hf O O O O Hf O O Hf Hf Hf O O O O O O Hf O Hf O O O O O Hf O Hf Hf O Hf O Hf O O O O O O Hf O Hf O O O O O Hf Hf O O O O O O O O Ra O Zr Zr Ra Zr O O O O O Zr Ra Ra O O", "tags": "10101111011001011011101010001011110111000010000100101010010000010110110022222221112212211212111112211222112221112121212121212121221122121211121111111111111111111111", "positions_angstrom": [[2.762, 3.04, 12.694], [9.276, 6.598, 8.896], [1.399, 9.761, 10.256], [2.996, 5.014, 5.179], [9.17, 2.933, 10.226], [8.286, 0.281, 13.032], [1.811, 5.836, 11.822], [7.856, 8.566, 11.678], [1.563, 6.036, 6.91], [8.518, 6.338, 10.334], [1.3, 8.798, 11.596], [9.256, 2.443, 7.464], [2.486, 1.594, 8.904], [5.269, 8.7, 17.411], [8.118, 1.306, 7.353], [8.948, 0.233, 10.519], [10.381, 5.756, 15.122], [5.619, 5.34, 8.45], [3.169, 0.869, 11.259], [2.61, 0.273, 9.853], [9.627, 0.691, 19.117], [3.418, 9.474, 7.433], [2.551, 9.008, 12.583], [8.483, 7.932, 8.378], [3.722, 0.804, 13.971], [4.455, 5.193, 5.882], [5.246, 6.572, 5.52], [1.819, 4.564, 6.247], [7.648, 1.812, 12.963], [4.248, 5.209, 7.54], [2.022, 1.712, 12.189], [0.274, 3.363, 10.333], [1.825, 5.888, 13.453], [0.78, 4.686, 11.193], [0.328, 7.123, 8.843], [1.184, 0.851, 13.248], [8.921, 9.824, 11.874], [3.386, 5.818, 11.379], [0.644, 3.569, 8.751], [4.739, 2.2, 7.596], [10.146, 8.079, 6.468], [4.772, 8.794, 6.857], [5.147, 9.519, 15.984], [6.522, 4.073, 7.931], [7.016, 1.912, 6.319], [3.622, 9.763, 9.036], [6.17, 6.789, 7.978], [7.109, 1.873, 11.381], [5.922, 2.996, 6.84], [5.887, 7.631, 6.605], [8.164, 1.63, 10.169], [8.675, 8.676, 6.952], [10.326, 9.157, 12.219], [8.685, 10.321, 7.001], [0.951, 2.097, 11.016], [0.257, 4.085, 6.144], [2.465, 3.141, 6.768], [1.2, 7.218, 11.262], [2.119, 8.528, 7.286], [7.323, 1.287, 8.767], [10.026, 3.853, 7.597], [3.101, 0.407, 6.7], [5.366, 3.873, 5.58], [4.965, 5.439, 11.474], [0.922, 7.451, 7.349], [7.679, 6.938, 11.611], [5.253, 4.428, 12.674], [9.201, 5.213, 7.997], [1.265, 6.58, 14.837], [5.385, 5.012, 9.98], [3.167, 1.871, 7.448], [7.318, 8.254, 6.114], [9.804, 2.43, 23.348], [8.449, 9.433, 24.808], [3.198, 5.929, 24.818], [8.448, 5.929, 24.81], [9.816, 5.928, 23.341], [7.147, 4.177, 24.447], [9.816, 9.43, 23.339], [9.036, 5.922, 21.054], [7.031, 9.438, 21.123], [9.631, 2.404, 21.162], [1.902, 7.679, 24.448], [7.154, 7.68, 24.439], [1.739, 5.948, 20.726], [8.39, 0.693, 22.858], [5.999, 2.431, 24.876], [0.286, 2.364, 19.297], [8.311, 7.816, 20.715], [3.14, 4.172, 22.867], [1.685, 2.633, 20.682], [1.894, 0.681, 24.455], [4.012, 7.695, 19.294], [4.309, 9.488, 21.239], [6.635, 7.442, 19.598], [2.208, 6.173, 16.168], [5.653, 9.338, 19.562], [0.746, 2.43, 24.878], [5.669, 4.177, 23.063], [3.156, 4.33, 17.136], [2.868, 4.209, 20.864], [4.564, 5.93, 23.346], [0.42, 4.177, 23.065], [6.008, 5.935, 24.868], [1.836, 0.419, 16.189], [9.319, 3.7, 18.935], [3.153, 7.682, 22.864], [5.668, 0.684, 23.063], [4.552, 2.431, 23.355], [4.141, 0.241, 19.085], [3.063, 0.733, 20.744], [4.402, 5.911, 21.217], [6.01, 9.428, 24.869], [4.202, 2.739, 17.574], [5.679, 7.681, 23.052], [1.683, 0.729, 19.022], [7.147, 0.682, 24.447], [7.102, 2.33, 20.637], [4.564, 9.431, 23.347], [0.328, 9.521, 19.423], [3.19, 2.432, 24.836], [2.759, 7.632, 20.863], [8.391, 4.17, 22.859], [8.238, 3.968, 20.663], [0.757, 5.933, 24.872], [1.743, 9.37, 20.86], [3.198, 9.432, 24.82], [4.129, 2.422, 21.216], [0.42, 0.684, 23.064], [3.139, 0.693, 22.869], [5.29, 5.918, 19.334], [3.6, 4.683, 19.095], [1.896, 4.177, 24.454], [8.441, 2.431, 24.827], [9.42, 8.123, 19.065], [0.431, 7.68, 23.055], [6.772, 4.677, 19.398], [8.404, 7.682, 22.854], [8.11, 0.649, 20.651], [2.12, 10.031, 14.455], [9.627, 9.47, 21.184], [0.756, 9.427, 24.871], [1.479, 3.355, 17.769], [6.088, 9.051, 14.797], [3.633, 8.838, 15.595], [1.61, 8.216, 18.332], [4.914, 0.55, 16.41], [6.314, 1.916, 13.833], [5.663, 6.294, 14.837], [8.751, 2.933, 13.306], [3.281, 7.728, 17.339], [4.393, 2.739, 13.831], [10.192, 5.954, 17.934], [3.171, 1.082, 17.484], [8.16, 6.178, 12.948], [4.553, 6.024, 17.305], [4.009, 3.956, 15.294], [6.007, 6.771, 11.655], [7.685, 4.708, 15.534], [8.914, 4.758, 14.151], [5.261, 9.808, 12.368], [6.826, 2.383, 17.573], [1.13, 8.171, 14.823], [6.972, 0.177, 18.964]]}, "run_times": ["melt and quench of 2 cells with the learned potential PET-MAD, 64 runs (164 atoms): 1,951 to 5,797 s each on 4 vCPUs (AMD EPYC, Intel Xeon).", "r²SCAN relaxation, 128 runs (164 atoms): 260 to 1,866 s each on 16 vCPUs (AMD EPYC, Intel Xeon).", "HSE06 single point, 4 runs (164 atoms): 632 to 1,075 s each on 16 vCPUs (AMD EPYC, Intel Xeon)."]}